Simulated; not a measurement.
{"formula": "CoV3S6", "space_group": "P6_322", "property": "relaxed structure and formation energy", "method": {"name": "r²SCAN", "program": "dft", "known_error": "On magnetic metals in our tests, it missed measured formation enthalpies by 0.08 eV per atom and volumes by 2% on average. Its competing phases and elements may have used any of our builds. Put on one zero, their energies agreed within 0.13 meV per atom in nine of ten, but about one magnetic run in fifty ended in another state."}, "notes": ["A learned potential took the relaxation's first steps, and DFT finished it. No distortion of lower symmetry was looked for, except any that an order of spins or orbitals brings, so the crystal may be unstable against one.", "The hull is built from a list of measured and predicted phases of these elements, in the same method. Most of those were relaxed by a learned potential and then loosely by DFT, which in a few left the potential's cell as it was.", "In our tests the cohesive energies of 22 transition metals missed by 0.4 eV per atom on average, and a compound carries its elements' errors in proportion.", "The states at the Fermi level are averaged over about 0.1 eV.", "A label such as V1 counts that element's sites, in the structure's order.", "Through its 6 S, Co shares faces with 2 V, and corners with 12 V. Through its 6 S, V1 shares edges with 6 V, and corners with 6 Co. Through its 6 S, V2 shares a face with 1 Co, edges with 6 V, and corners with 3 Co.", "Our list of phases has no other structure of this formula, so none was compared.", "Without a U, r²SCAN can turn an insulating sulfide or selenide with moments into a metal, as r²SCAN did GaV₄S₈ in our tests, though most such metals had no gap in HSE06 either.", "r²SCAN can give a metal moments that are too large, or that the real one lacks, and can choose the wrong order."], "caution": "Some of these results are doubtful; see the notes after them.", "values": {"formation_energy_eV_per_atom": -1.012, "energy_above_hull_meV_per_atom": 47, "cohesive_energy_eV_per_atom": 4.66, "band_gap_eV": 0.0, "states_at_fermi_level_per_eV_per_atom": 0.44, "unenhanced_sommerfeld_coefficient_mJ_per_K2_per_mol_of_atoms": 1.03, "density_g_per_cm3": 4.28, "volume_Å3_per_atom": 15.68, "magnetic_order": "antiferromagnetic", "kind_of_order_is_decided_in_this_method": true, "net_moment_μB_per_formula_unit": 0.0, "dimensions_of_bonding": 3, "is_polar": false, "nearest_neighbours_Å": {"V–S": 2.34, "Co–S": 2.36}, "neighbours": {"Co": "6 S at 2.36 Å and 2 V at 2.96 Å [CoS₆ octahedron, angles 85 to 95°]", "V1": "6 S at 2.35 Å and 6 V at 3.21 Å [VS₆ trigonal prism]", "V2": "6 S (3 at 2.34 and 3 at 2.37 Å), 1 Co at 2.96 Å and 6 V at 3.21 Å [VS₆ trigonal prism]", "S": "3 V (1 at 2.34, 1 at 2.35 and 1 at 2.37 Å) and 1 Co at 2.36 Å"}, "lowest_mixture_of_other_formulas": [{"formula": "V5S8", "space_group": "C2/m", "share_of_atoms": 0.65, "formation_energy_eV_per_atom": -1.2, "structure_is_from": "the Materials Project"}, {"formula": "Co3S4", "space_group": "Fd-3m", "share_of_atoms": 0.233, "formation_energy_eV_per_atom": -0.541, "structure_is_from": "the Materials Project"}, {"formula": "V3S4", "space_group": "C2/m", "share_of_atoms": 0.117, "formation_energy_eV_per_atom": -1.304, "structure_is_from": "the Materials Project"}], "energy_above_that_mixture_meV_per_atom": 47}, "structure": {"cell": {"a": 5.555, "c": 11.733}, "sites": [["Co", "2c", "1/3", "2/3", 0.25], ["V", "2a", 0, 0, 0], ["V", "4f", "1/3", "2/3", 0.5023], ["S", "12i", -0.0015, 0.3324, 0.624]], "relaxed_in": "r²SCAN", "before_relaxation": {"source": "a guess, made by putting other elements into another crystal's structure, and relaxing or resizing it with learned potentials", "space_group": "P6_322", "cell": {"a": 5.556, "c": 11.341}, "sites": [["Co", "2c", "1/3", "2/3", 0.25], ["V", "2a", 0, 0, 0], ["V", "4f", "1/3", "2/3", 0.5007], ["S", "12i", 0.0004, 0.3331, 0.6284]]}}, "notes_on_the_results": {"notes": ["The formation energy is relative to ferromagnetic fcc Co (lower in r²SCAN than its usual form), bcc V and orthorhombic S₈.", "The relaxed crystal is itself among the listed phases, one built by analogy with a form of CoNb₃S₆.", "In its magnetic order, a distortion shifts atoms by up to 0.01 Å, which is averaged out in the structure that is given."]}, "run_times": {"relaxation_and_ground_state": ["The learned potential PET-OMat, first guess at the structure, which DFT may not use (20 atoms): 11 s on 4 vCPUs (AMD EPYC).", "r²SCAN single point, 3 runs (20 atoms): from 16 s (147 k-points, light settings) to 33 s (50 k-points, spin-polarised) on 4 vCPUs (AMD EPYC), summing to 70 s.", "r²SCAN single point, 21 runs (spin-polarised): from 10 s (20 atoms, 144 k-points, light settings) to 82 s (40 atoms, 250 k-points) on 16 vCPUs (AMD EPYC), summing to 9.7 min.", "r²SCAN relaxation, 2 runs (spin-polarised): 46 s (20 atoms, 196 k-points, 7 steps) and 60 s (40 atoms, 60 k-points, 5 steps) on 16 vCPUs (AMD EPYC).", "r²SCAN single point with band energies (40 atoms, 250 k-points, bands at 87 k-points, spin-polarised): 3.9 min on 16 vCPUs (AMD EPYC).", "Together these used 4.2 vCPU-hours."]}}